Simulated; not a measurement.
{"formula": "Mg5FeO6", "space_group": "C2/m", "property": "relaxed structure and formation energy", "method": {"name": "r²SCAN+U (U = 2.5 eV on Fe)", "program": "dft", "known_error": "On oxides and halides with a U in our tests, it missed measured formation enthalpies by 0.03 eV per atom and volumes by 1% on average. Its competing phases and elements may have used any of our builds. Put on one zero, their energies agreed within 0.13 meV per atom in nine of ten, but about one magnetic run in fifty ended in another state."}, "notes": ["A learned potential took the relaxation's first steps, and DFT finished it. No distortion of lower symmetry was looked for, except any that an order of spins or orbitals brings, so the crystal may be unstable against one.", "The hull is built from a list of measured and predicted phases of these elements, in the same method. Most of those were relaxed by a learned potential and then loosely by DFT, which in a few left the potential's cell as it was.", "The energies of the metals with a U, and of O₂, F₂ and Cl₂, each have a shift that is fitted to measured formation enthalpies.", "A label such as Mg1 counts that element's sites, in the structure's order.", "The formation energy is relative to hcp Mg, Fe's fitted energy and O₂'s fitted energy.", "Our list of phases has no other structure of this formula, so none was compared.", "Its gap is called direct or indirect in the zone of the magnetic cell, which is twice as large as the crystal's primitive cell and folds its bands.", "In our tests on oxides, the gap in r²SCAN with a U missed measured ones by 0.5 eV on average, and was about as often too wide as too narrow.", "r²SCAN+U can choose the wrong magnetic order, or give one to a crystal that really has none."], "caution": "Some of these results are doubtful; see the notes after them.", "structure": {"cell": {"a": 5.19, "b": 8.976, "c": 5.189, "beta": 110.05}, "sites": [["Mg", "2a", 0, 0, 0], ["Mg", "4g", 0, 0.3347, 0], ["Mg", "4h", 0, 0.1653, 0.5], ["Fe", "2d", 0, 0.5, 0.5], ["O", "4i", 0.2426, 0, 0.7577], ["O", "8j", 0.2484, 0.1701, 0.2491]], "relaxed_in": "r²SCAN+U (U = 2.5 eV on Fe)", "before_relaxation": {"source": "a calculated one from the Alexandria database", "space_group": "C2/m", "cell": {"a": 5.25, "b": 9.081, "c": 5.25, "beta": 110}, "sites": [["Mg", "2a", 0, 0, 0], ["Mg", "4g", 0, 0.3345, 0], ["Mg", "4h", 0, 0.1654, 0.5], ["Fe", "2d", 0, 0.5, 0.5], ["O", "4i", 0.2431, 0, 0.7572], ["O", "8j", 0.2483, 0.1699, 0.249]]}}, "values": {"formation_energy_eV_per_atom": -2.77, "energy_above_hull_meV_per_atom": 10, "band_gap_eV": 3.19, "gap_is_direct": false, "least_direct_gap_eV": 3.25, "density_g_per_cm3": 4.0, "volume_Å3_per_atom": 9.46, "magnetic_order": "antiferromagnetic", "kind_of_order_is_decided_in_this_method": true, "net_moment_μB_per_formula_unit": 0.0, "dimensions_of_bonding": 3, "is_polar": false, "nearest_neighbours_Å": {"Mg–O": 2.06, "Fe–O": 2.14}, "neighbours": {"Mg1": "6 O (2 at 2.06 and 4 at 2.13 Å) [MgO₆ octahedron]", "Mg2": "6 O (2 at 2.09, 2 at 2.10 and 2 at 2.13 Å) [MgO₆ octahedron]", "Mg3": "6 O (4 at 2.10 and 2 at 2.12 Å) [MgO₆ octahedron]", "Fe": "6 O (4 at 2.14 and 2 at 2.19 Å) [FeO₆ octahedron]", "O1": "5 Mg (1 at 2.06 and 4 at 2.10 Å) and 1 Fe at 2.19 Å", "O2": "5 Mg at 2.09 to 2.13 Å and 1 Fe at 2.14 Å"}, "shortest_distances_of_other_pairs_Å": {"Mg–Mg": 2.97, "Mg–Fe": 2.97}, "lowest_mixture_of_other_formulas": [{"formula": "MgO", "space_group": "Fm-3m", "share_of_atoms": 0.778, "formation_energy_eV_per_atom": -3.047, "structure_is_from": "the Materials Project"}, {"formula": "MgFe2O4", "space_group": "P4_122", "share_of_atoms": 0.194, "formation_energy_eV_per_atom": -2.111, "structure_is_from": "the Materials Project"}, {"formula": "Fe", "share_of_atoms": 0.028}], "energy_above_that_mixture_meV_per_atom": 10}, "notes_on_the_results": {"notes": ["Through their 6 O, Mg1 and Mg2 each share edges with 10 Mg and 2 Fe, and corners with 4 Mg (Mg–O–Mg 176 to 179°) and 2 Fe. Through its 6 O, Mg3 shares edges with 9 Mg and 3 Fe, and corners with 6 Mg (Mg–O–Mg 176 to 179°). Through its 6 O, Fe shares edges with 12 Mg, and corners with 6 Mg.", "The relaxed crystal is itself among the listed phases, one from Alexandria.", "The lowest calculated mixture of competing phases rests on the fitted energy of Fe, with which that metal's compounds are usually off by 0.1 eV for each of its atoms, and seldom by over 0.3. Alloys and other metal-rich compounds of Fe are left out in r²SCAN+U, and one of them might lower the mixture.", "Occupations of the d shells' natural orbitals, out of 1 for each spin, with U = 2.5 eV on Fe: Fe, majority 1.00 × 5 and minority 0.99, 0.13, 0.10, 0.04 × 2.", "The electrons with a U may settle in several states, and this is the lowest that a search found in this cell."]}, "run_times": {"relaxation_and_ground_state": ["The learned potential PET-OMat, first guess at the structure, which DFT may not use (12 atoms): 9 s on 4 vCPUs (AMD EPYC).", "r²SCAN+U single point, 14 runs: from 5 s (12 atoms, 84 k-points, light settings) to 16 s (12 atoms, 128 k-points, spin-polarised, light settings) on 4 vCPUs (AMD EPYC), summing to 2.6 min.", "r²SCAN+U single point, 5 runs (spin-polarised): from 10 s (24 atoms, 48 k-points, light settings) to 23 s (24 atoms, 196 k-points) on 16 vCPUs (AMD EPYC), summing to 75 s.", "r²SCAN+U search for the lowest filling of the orbitals, 2 runs (spin-polarised, light settings): 11 s (24 atoms, 12 k-points) and 31 s (12 atoms, 3×3×3 k-mesh) on 4 vCPUs (AMD EPYC).", "r²SCAN+U relaxation (12 atoms, 84 k-points, spin-polarised, 5 steps): 15 s on 16 vCPUs (AMD EPYC).", "r²SCAN+U single point with band energies, 2 runs (24 atoms, 196 k-points, spin-polarised): 20 s (bands at 15 k-points) and 24 s (bands at 80 k-points) on 16 vCPUs (AMD EPYC).", "Together these used 49 vCPU-minutes."]}}